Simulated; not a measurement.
{"formula": "CrAs", "space_group": "Pnma", "property": "the elastic constants, and the bulk, shear and Young's moduli", "method": {"name": "small strains, starting from the crystal as relaxed in LDA", "program": "our DFT code", "run_in": "LDA", "as_run": ["Our DFT code strained the relaxed crystal, in LDA."], "in_general": "The cell is strained slightly along each independent direction, its atoms are relaxed, and the elastic constants are read from the stresses, in the ground state's own method and magnetic order. The moduli are Hill's means for a dense polycrystal at 0 K. They say how a perfect crystal gives at first, and nothing of when it yields or breaks. Our DFT code, VASP or ABINIT gives the forces and stresses, and our own scripts fit the constants to them. Outside our DFT code they also relax the atoms, and they correct VASP's stress for its cutoff."}, "notes": ["Our DFT code strained the relaxed crystal, in LDA."], "structure": {"cell": {"a": 5.562, "b": 3.174, "c": 6.009}, "sites": [["Cr", "4c", 0.0093, 0.25, 0.1867], ["As", "4c", 0.1911, 0.25, 0.5706]], "relaxed_in": "LDA", "starting_structure": "a measured one from the Crystallography Open Database"}, "values": {"bulk_modulus_in_GPa": 174, "shear_modulus_in_GPa": 105, "Young's_modulus_in_GPa": 262}, "notes_on_the_results": {"notes": ["Elastic constants in GPa (atoms relaxed under strains of about 2%, x along a and y in the plane of a and b, averaged over magnetic domains): C₁₁ = 311, C₁₂ = 139, C₁₃ = 139, C₂₂ = 234, C₂₃ = 93.7, C₃₃ = 305, C₄₄ = 82.0, C₅₅ = 152, C₆₆ = 166.", "A polycrystal, by Hill's mean: bulk modulus 174 GPa, shear modulus 105 GPa, Young's modulus 262 GPa, Poisson's ratio 0.25."]}, "run_times": {"this_calculation": ["Our DFT code, LDA relaxation in a fixed cell for the elastic constants, 10 runs (16 atoms, 576 k-points, spin-polarised): from 64 s (3 steps) to 4.1 min (4 steps) on 16 vCPUs, summing to 22 min."]}}